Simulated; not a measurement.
{"formula": "Eu2AsI", "space_group": "R-3m", "property": "Mössbauer parameters", "of": {"nucleus": "151Eu"}, "method": {"name": "r²SCAN+rVV10", "program": "dft", "known_error": "In our tests its isomer shifts missed 26 measured ones by 1.3 mm/s on average, of a range of 14."}, "notes": ["The parameters are for atoms at rest. Velocities are for the γ ray of 21.54 keV. The coupling is eQVzz, for the ground level's tabulated quadrupole moment Q of +903 mb (Stone, IAEA, INDC(NDS)-0833, 2021).", "The isomer shift is against EuF₃, from the density at the nucleus by a straight line that is fitted to the measured shifts of 26 sites. It spreads the shifts of Eu(II) about half as widely again as they are measured. For Eu(III) it has held only in oxides and a fluoride. Beside Cl and Br, r²SCAN left that ion partly divalent, and its shift 4 mm/s too low. We haven't compared this nucleus's calculated couplings with measured ones.", "Spin–orbit coupling is left out, which can move the gradients at and beside Eu and I. In our tests it moved some heavy elements' by next to nothing, and Bi's in Bi₂Se₃ by over half.", "The gradients are those of the magnetic state, whose order, uneven filling of the orbitals or slight distortion can give a site a gradient or an asymmetry that the structure's symmetry forbids.", "In a metal, Eu that is really trivalent or of intermediate valence can come out too nearly divalent, with a shift that is several mm/s too low.", "The remaining notes are on the crystal's structure and ground state.", "r²SCAN can make the volume of a compound of divalent Eu 5% too small."], "caution": "The crystal's structure or ground state is in some doubt; see the notes after the results.", "structure": {"cell": {"a": 4.448, "c": 22.652}, "sites": [["Eu", "6c", 0, 0, 0.2647], ["As", "3a", 0, 0, 0], ["I", "3b", 0, 0, 0.5]], "relaxed_in": "r²SCAN+rVV10", "starting_structure": "a calculated one, made by putting other elements into a structure from the Materials Project or the Crystallography Open Database and relaxing it with the learned potential PET-OMat"}, "values": {"sites": {"Eu": {"isomer_shift_mm_per_s": -10.7, "quadrupole_coupling_mm_per_s": 6.36, "Vzz_1e21_V_per_m2": 5.06, "asymmetry": 0, "Vzz_axis": "along c"}}}, "ground_state": {"method": "r²SCAN+rVV10", "program": "dft", "energy_above_hull_meV_per_atom": 0, "magnetic_order": "ferromagnetic"}, "notes_on_the_results": {"notes": ["No hyperfine field is given, since in our tests at Eu and Gd its contact part was 3 to 8 times the whole measured field.", "The remaining notes are on the crystal's structure and ground state.", "r²SCAN puts europium's filled 4f states too high, which often closes a gap, and then makes its magnetic order unreliable. In that functional the crystal's electrons nearly fill whole bands, so the real one may well be a semiconductor.", "Spin–orbit coupling takes the ground state's density of states at the Fermi level from 0.33 to 1.04 per eV per atom. So large a change may come from a sharp peak, and is then unreliable.", "r²SCAN+rVV10 can choose the wrong magnetic order in a metal."]}, "run_times": {"this_property": ["r²SCAN+rVV10 single point with electric field gradients, 2 runs (4 atoms, spin-polarised): 43 s (2,916 k-points) and 99 s (8,788 k-points) on 16 vCPUs (Intel Xeon)."]}}